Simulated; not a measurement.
{"layers_of": "C", "formula": "C", "series": "Only the coverage changes.", "face": "Ru(10-11)", "about": "Part of a network of reactions for the thermal atomic layer deposition of Ru on itself. The slab was cut from the crystal at rev-vdW-DF2's lattice (a = 2.711, c = 4.276 Å), and is 6.5 Å thick, with its lowest 50% of atoms held. In rev-vdW-DF2 its surface energy is 10% above that of the lowest face that was tried, (0001). In rev-vdW-DF2's tests of this slab with Cl, CO and an adatom, a finer k-mesh than the energies' moved an energy of adsorption by up to 0.02 eV (1.0%), a wider cell (where the site was the same) by 0.008 eV (0.4%), and more held layers by 0.09 eV (4.8%), where the percentages are of those energies' mean size.", "method": "Plane-wave PAW DFT in our DFT code. rev-vdW-DF2 made the structures and vibrations, from starts that learned potentials proposed, and r²SCAN+rVV10, optB88-vdW and RPBE are single points on those structures. optB88-vdW is close kin to rev-vdW-DF2, so their agreement shows little. RPBE has no dispersion, so it binds large fragments too weakly, to the slab and to each other. A star marks what is adsorbed. Energies are electronic, with no zero-point energy unless they say so. PET-MAD ran with D3 dispersion. The slab is Ru56, with its lowest 28 atoms held, in a cell of 0.93 nm² by 22.5 Å, with a dipole correction. Its k-mesh is 2×2 shifted for structures and 3×3 for energies, which are extrapolated from a Gaussian smearing of 0.2 eV. Each energy had a search for lower electronic states. rev-vdW-DF2's also tested for a magnet, and the other methods have spin only where it found one. Each layer is the lowest that was found with every copy whole and touching the slab, and with no atom of the slab over about 1.8 Å from its site. It has to repeat with the cell, so an order that doesn't fit is missed. Copies may not come within bonding distance, of about 1.25 single bonds, except by metal, Si or B atoms, or as bare P. Nothing here tests a layer against breaking up, or against a compound of the film.", "known_errors": ["Against 9 binding energies of H, O and small molecules on Ru, Rh and Ir, derived from measurements, the mean absolute error was 0.33 eV (29% of the mean size) in rev-vdW-DF2, 0.49 (43%) in r²SCAN+rVV10, 0.33 (29%) in optB88-vdW and 0.29 (25%) in RPBE. In rev-vdW-DF2, all of them were too strong. RPBE's error is mostly that of NH₃ and two alkanes, which it binds too weakly or not at all. In rev-vdW-DF2, 7 differences between them of over 0.2 eV (0.61 on average) were 25% off, and 100% had the right sign. So rev-vdW-DF2 missed our pass mark (0.2 eV and 25%, with differences under 50% off and 85% right in sign). Trends between faces are barely tested. No measured case had a halogen, a precursor or a large ligand, or was on Mo or a compound.", "Against the 7 densest layers seen in vacuum on Ru and Rh, the mean absolute error was 0.10 of a layer (17% of the mean size) in rev-vdW-DF2, 0.14 (23%) in r²SCAN+rVV10, 0.10 (17%) in optB88-vdW and 0.08 (14%) in RPBE. Ours end where one more molecule binds by under 30 kT, partly at assumed temperatures, and Cl's and Br's were 56% and 31% too dense in rev-vdW-DF2, though slow sticking may limit the measured ones. Against 2 measured falls of binding with coverage on Ru, the mean absolute error was 0.18 eV (41% of the mean size) in rev-vdW-DF2, 0.15 (34%) in r²SCAN+rVV10, 0.18 (40%) in optB88-vdW and 0.07 (16%) in RPBE. So rev-vdW-DF2 met our pass mark (20% in the layers, and 0.2 eV and 50% in the falls). No measured case was of a large ligand, or on Mo or a compound.", "For 42 random fragments and faces, a search twice as long from another seed differed by 0.010 eV a copy on average over 216 counts (4% of their mean change with coverage), and 0.24 at worst, where no atom of the slab had moved by over 0.8 Å. Where one had, it was 0.037 eV a copy on average over 69 counts (11% of their mean change with coverage), and 0.23 at worst.", "In 54 random cases with no spin in the narrower cells, VASP's r²SCAN+rVV10 gave the changes in a copy's mean energy with coverage within 0.011 eV of this program's on average (2.4% of their mean size), and 0.05 eV at worst."], "search": "At each count the learned potential PET-MAD began 64 to 80 relaxations, of ordered and random arrangements and of changes to the lowest. Another learned potential also ranked the lowest, with short anneals. DFT relaxed up to 4 of each count, and a lower one may exist.", "reaction": "CH4(g) → C* + 2 H2(g)", "how_to_read": "A further copy's energy is the mean for those added since the row before. Structures have z from the clean slab's highest atom. Only the last listed copy vibrates, with everything else still, and it needn't be a typical one.", "clean_face_in_rev-vdW-DF2": {"sides_Å": [[9.76, 0.0], [-4.88, 9.49]], "repeats_of_its_smallest_cell": 7, "work_function_eV": 5.2, "highest_atoms_Å": "Ru 1.23 8.14 -2.28; Ru 1.23 5.43 -2.28; Ru 6.10 6.79 -2.28; Ru 1.23 2.72 -2.28; Ru 6.10 4.07 -2.28; Ru 1.23 0.01 -2.28; Ru 6.10 1.36 -2.28; Ru 3.48 6.78 -1.94; Ru 3.48 4.07 -1.94; Ru -1.40 5.43 -1.94; Ru 3.48 1.36 -1.94; Ru -1.40 2.72 -1.94; Ru -1.40 8.14 -1.94; Ru 8.35 0.00 -1.94; Ru 0.13 6.78 -0.28; Ru 0.13 4.07 -0.28; Ru 5.01 5.43 -0.28; Ru 0.13 1.36 -0.29; Ru 5.01 2.72 -0.28; Ru 5.01 8.14 -0.29; Ru 5.01 0.01 -0.28; Ru 2.35 8.14 0.00; Ru 2.35 5.43 0.00; Ru -2.53 6.78 0.00; Ru 2.35 2.72 0.00; Ru 7.22 4.07 0.00; Ru 2.35 0.01 0.00; Ru 7.22 1.36 0.00"}, "layers": [{"copies": 1, "per_nm²": 1.1, "each_further_copy_eV": {"rev-vdW-DF2": 0.5, "r²SCAN+rVV10": 0.51, "optB88-vdW": 0.63, "RPBE": 0.89, "range": "0.39 eV, 62% of their mean size (0.13 eV without RPBE)", "signs": "agree"}, "in_rev-vdW-DF2": {"copies_by_their_bonds": {"C to 5 Ru": 1}, "bonds_to_the_slab_Å": {"C–Ru": "2.01 to 2.39"}, "mean_bader_charge_e": -0.77, "work_function_eV": 5.26, "largest_move_of_a_slab_atom_Å": 0.08, "the_last_copy's_wavenumbers_cm-1": "340 527 541", "structure_Å": "C 3.71 9.49 0.42"}}, {"copies": 4, "per_nm²": 4.3, "each_further_copy_eV": {"rev-vdW-DF2": 0.83, "r²SCAN+rVV10": 0.88, "optB88-vdW": 0.95, "RPBE": 1.22, "range": "0.39 eV, 40% of their mean size (0.12 eV without RPBE)", "signs": "agree"}, "mean_of_all_copies_eV": {"rev-vdW-DF2": 0.75, "r²SCAN+rVV10": 0.79, "optB88-vdW": 0.87, "RPBE": 1.13}, "in_rev-vdW-DF2": {"copies_by_their_bonds": {"C to 4 Ru": 3, "C to 5 Ru": 1}, "bonds_to_the_slab_Å": {"C–Ru": "1.97 to 2.52"}, "to_the_nearest_other_copy_Å": "2.95 to 5.03", "mean_bader_charge_e": -0.73, "work_function_eV": 5.48, "largest_move_of_a_slab_atom_Å": 0.12, "the_last_copy_is_bonded": "C to 4 Ru", "the_last_copy's_wavenumbers_cm-1": "379 472 518", "structure_Å": "C -1.15 2.59 0.55; C 3.73 6.78 0.56; C -1.15 5.54 0.54; C -1.14 10.85 0.56"}}, {"copies": 5, "per_nm²": 5.4, "each_further_copy_eV": {"rev-vdW-DF2": 1.6, "r²SCAN+rVV10": 1.68, "optB88-vdW": 1.73, "RPBE": 2.01, "range": "0.41 eV, 23% of their mean size (0.13 eV without RPBE)", "signs": "agree"}, "mean_of_all_copies_eV": {"rev-vdW-DF2": 0.92, "r²SCAN+rVV10": 0.96, "optB88-vdW": 1.05, "RPBE": 1.31}, "in_rev-vdW-DF2": {"copies_by_their_bonds": {"C to 4 Ru": 4, "C to 5 Ru": 1}, "bonds_to_the_slab_Å": {"C–Ru": "1.97 to 2.38"}, "to_the_nearest_other_copy_Å": "2.86 to 2.94", "mean_bader_charge_e": -0.7, "work_function_eV": 5.5, "largest_move_of_a_slab_atom_Å": 0.13, "the_last_copy_is_bonded": "C to 5 Ru", "the_last_copy's_wavenumbers_cm-1": "287 511 656", "structure_Å": "C -1.13 2.60 0.58; C 3.73 6.92 0.64; C -1.14 5.54 0.56; C 3.73 1.21 0.64; C 3.76 4.07 0.42"}}, {"copies": 7, "per_nm²": 7.6, "each_further_copy_eV": {"rev-vdW-DF2": 2.0, "r²SCAN+rVV10": 2.12, "optB88-vdW": 2.05, "RPBE": 2.33, "range": "0.33 eV, 16% of their mean size (0.12 eV without RPBE)", "signs": "agree"}, "mean_of_all_copies_eV": {"rev-vdW-DF2": 1.23, "r²SCAN+rVV10": 1.29, "optB88-vdW": 1.33, "RPBE": 1.6}, "in_rev-vdW-DF2": {"copies_by_their_bonds": {"C to 4 Ru": 5, "C to 3 Ru": 2}, "bonds_to_the_slab_Å": {"C–Ru": "1.90 to 2.07"}, "to_the_nearest_other_copy_Å": "2.76 to 3.02", "mean_bader_charge_e": -0.64, "work_function_eV": 5.73, "largest_move_of_a_slab_atom_Å": 0.15, "the_last_copy_is_bonded": "C to 4 Ru", "the_last_copy's_wavenumbers_cm-1": "384 480 574", "structure_Å": "C 6.37 5.43 1.17; C -1.15 8.09 0.58; C 3.75 1.35 0.64; C 3.72 4.11 0.55; C 1.50 6.77 1.17; C -1.10 2.79 0.65; C 8.67 -0.08 0.65"}}, {"copies": 9, "per_nm²": 9.7, "each_further_copy_eV": {"rev-vdW-DF2": 2.34, "r²SCAN+rVV10": 2.43, "optB88-vdW": 2.41, "RPBE": 2.73, "range": "0.39 eV, 16% of their mean size (0.09 eV without RPBE)", "signs": "agree"}, "mean_of_all_copies_eV": {"rev-vdW-DF2": 1.47, "r²SCAN+rVV10": 1.55, "optB88-vdW": 1.57, "RPBE": 1.85}, "in_rev-vdW-DF2": {"copies_by_their_bonds": {"C to 4 Ru": 5, "C to 3 Ru": 4}, "bonds_to_the_slab_Å": {"C–Ru": "1.88 to 2.06"}, "to_the_nearest_other_copy_Å": "2.65 to 3.29", "mean_bader_charge_e": -0.6, "work_function_eV": 5.83, "largest_move_of_a_slab_atom_Å": 0.2, "the_last_copy_is_bonded": "C to 3 Ru", "the_last_copy's_wavenumbers_cm-1": "422 506 607", "structure_Å": "C 3.76 9.40 0.55; C -1.11 2.75 0.61; C -1.11 5.39 0.59; C 5.59 1.35 1.02; C 3.79 4.07 0.62; C -1.12 8.22 0.55; C 1.64 1.35 1.25; C 1.63 6.78 1.25; C 5.59 6.79 1.03"}}, {"copies": 11, "per_nm²": 11.9, "mean_of_all_copies_eV": {"rev-vdW-DF2": 1.61, "r²SCAN+rVV10": 1.71, "optB88-vdW": 1.68, "RPBE": 1.97}, "in_rev-vdW-DF2": {"copies_by_their_bonds": {"C to 4 Ru": 4, "C to 3 Ru": 4, "C to 5 Ru": 3}, "bonds_to_the_slab_Å": {"C–Ru": "1.89 to 2.13"}, "to_the_nearest_other_copy_Å": "2.74 to 3.26", "copies_under_a_slab_atom": 3, "mean_bader_charge_e": -0.63, "work_function_eV": 5.74, "largest_move_of_a_slab_atom_Å": 1.22, "the_last_copy_is_bonded": "C to 5 Ru", "the_last_copy's_wavenumbers_cm-1": "421 643 731", "structure_Å": "C 3.70 9.38 1.08; C 3.69 3.98 0.58; C 6.13 5.55 1.41; C 0.05 1.36 -1.16; C -1.35 5.38 -0.13; C 5.66 1.36 0.99; C -1.19 8.22 0.56; C -1.18 2.82 1.08; C 2.06 1.36 1.44; C 1.26 6.66 1.40; C 3.52 6.82 -0.14"}}, {"copies": 12, "per_nm²": 13.0, "mean_of_all_copies_eV": {"rev-vdW-DF2": 1.65, "r²SCAN+rVV10": 1.75, "optB88-vdW": 1.7, "RPBE": 1.99}, "in_rev-vdW-DF2": {"copies_by_their_bonds": {"C to 3 Ru": 4, "C to 4 Ru": 4, "C to 5 Ru": 4}, "bonds_to_the_slab_Å": {"C–Ru": "1.89 to 2.27"}, "to_the_nearest_other_copy_Å": "2.68 to 3.22", "copies_under_a_slab_atom": 4, "mean_bader_charge_e": -0.64, "work_function_eV": 5.55, "largest_move_of_a_slab_atom_Å": 1.49, "the_last_copy_is_bonded": "C to 4 Ru", "the_last_copy's_wavenumbers_cm-1": "392 534 658", "structure_Å": "C -4.20 9.48 1.05; C 1.72 4.38 2.10; C 1.01 2.91 -0.28; C 7.51 1.37 -0.76; C -1.39 2.66 1.56; C 3.43 4.04 -0.14; C -1.26 8.08 0.17; C -0.84 5.03 -0.11; C 3.73 6.88 0.59; C 6.25 -0.41 1.48; C 6.24 5.28 1.17; C 3.85 1.41 0.86"}}, {"copies": 14, "per_nm²": 15.1, "mean_of_all_copies_eV": {"rev-vdW-DF2": 1.76, "r²SCAN+rVV10": 1.87, "optB88-vdW": 1.79, "RPBE": 2.09}, "in_rev-vdW-DF2": {"copies_by_their_bonds": {"C to 5 Ru": 5, "C to 4 Ru": 4, "C to 3 Ru": 4, "C to 2 Ru": 1}, "bonds_to_the_slab_Å": {"C–Ru": "1.83 to 2.53"}, "to_the_nearest_other_copy_Å": "2.60 to 3.05", "copies_under_a_slab_atom": 5, "mean_bader_charge_e": -0.64, "work_function_eV": 5.78, "largest_move_of_a_slab_atom_Å": 1.43, "the_last_copy_is_bonded": "C to 3 Ru", "the_last_copy's_wavenumbers_cm-1": "502 540 634", "structure_Å": "C 3.93 1.27 0.00; C 0.02 7.39 -0.85; C -2.45 2.65 -0.28; C 3.47 6.77 0.03; C -3.23 8.11 1.01; C 4.22 3.98 1.03; C -1.08 5.32 1.19; C 1.30 1.88 0.95; C 6.82 5.47 -0.93; C 1.66 4.91 -0.21; C 3.90 9.59 1.05; C 7.24 2.90 2.60; C 1.71 6.68 2.33; C 6.01 0.03 1.66"}}], "denser_layers": "With 15 copies PET-MAD's relaxations left no such layer: two copies came within bonding distance (22 starts); one of the slab's atoms left its site (10 starts). DFT didn't try that count. So the last row is where the search ended, and a real layer may saturate before or after it.", "unevenness": "In rev-vdW-DF2 these counts lie above patches of a thinner and a denser layer: 9 (0.21 eV a cell). Either the copies gather into islands, or the denser layer rebuilds the face, or the cell or the search missed a lower arrangement.", "whether_the_methods_agree_on_further_copies": {"margin_eV": 0.05, "on_each_member's_sign": {"agree": 5, "disagree": 0}, "on_each_pair's_order": {"agree": 10, "disagree": 0}}, "doubts": ["Some of these results are doubtful; see the notes after them."], "notes_on_the_results": {"doubts": ["With 11, 12, 14 in the cell, atoms of the slab move by up to 1.5 Å, which the listed structures don't show. So those energies include a lifting of atoms or a rebuilding of the face, which wasn't searched for itself. They can lie several eV a cell above the lowest, so no further copy's energy is listed between such a row and the next."]}, "run_times": ["a search for a fragment's layers with the learned potential PET-MAD (77 atoms): 1,785 s on 16 vCPUs (Intel Xeon).", "anneals by molecular dynamics, and relaxations with a learned potential, and not DFT, 8 runs (57 to 70 atoms): 82 to 141 s each on one shared H100.", "relaxations with a learned potential, and not DFT, 8 runs (57 to 70 atoms): 1 to 2 s each on one shared H100.", "rev-vdW-DF2 relaxation of a slab in our DFT code, 29 runs (56 to 70 atoms): 27 to 621 s each on 16 vCPUs (AMD EPYC, Intel Xeon).", "rev-vdW-DF2 single point on a slab in our DFT code, with a search for lower electronic states, 10 runs (56 to 70 atoms): 19 to 445 s each on 16 vCPUs (AMD EPYC, Intel Xeon).", "r²SCAN+rVV10 single point on a slab in our DFT code, with a search for lower electronic states, 9 runs (56 to 70 atoms): 108 to 580 s each on 16 vCPUs (AMD EPYC, Intel Xeon).", "optB88-vdW single point on a slab in our DFT code, with a search for lower electronic states, 9 runs (56 to 70 atoms): 32 to 128 s each on 16 vCPUs (AMD EPYC, Intel Xeon).", "RPBE single point on a slab in our DFT code, with a search for lower electronic states, 9 runs (56 to 70 atoms): 28 to 71 s each on 16 vCPUs (AMD EPYC, Intel Xeon).", "rev-vdW-DF2 force constants of an adsorbate by finite differences in our DFT code, 8 runs (57 to 70 atoms): 66 to 182 s each on 16 vCPUs (AMD EPYC, Intel Xeon)."]}